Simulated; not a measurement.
{"step": "AlH2Br* → AlHBr* + H*", "face": "γ-TiAl(110)", "about": "Part of a network of reactions for the thermal atomic layer deposition of TiAl on itself. The slab was cut from the crystal at rev-vdW-DF2's lattice (a = 2.808, c = 4.064 Å), and is 8.4 Å thick, with its lowest 57% of atoms held and Al outermost. Its indices are those of the usual four-atom cell, whose a is √2 times that one. In rev-vdW-DF2 it had the lowest surface energy, by only 1 to 3%, of 8 endings of 5 low-index faces that aren't polar, each in its smallest cell, at chemical potentials midway between those of the film's equilibria with its two neighbouring solids. In rev-vdW-DF2's tests of this slab with Cl, CO and an adatom, a finer k-mesh than the energies' moved an energy of adsorption by up to 0.02 eV (1.3%), a wider cell (where the site was the same) by 0.02 eV (1.4%), and more held layers by 0.09 eV (6.0%), where the percentages are of those energies' mean size. The film is taken to be this form of the crystal, though it may grow in another, or be amorphous. The clean slab has no moment in rev-vdW-DF2, but r²SCAN+rVV10 has a magnetic state that is 5 meV an atom lower, which isn't used.", "method": "Plane-wave PAW DFT in our DFT code. rev-vdW-DF2 made the structures and vibrations, from starts that learned potentials proposed, and r²SCAN+rVV10, optB88-vdW and RPBE are single points on those structures. optB88-vdW is close kin to rev-vdW-DF2, so their agreement shows little, and RPBE has no dispersion, so it binds large fragments too weakly. A star marks what is adsorbed. Each fragment is alone in its cell on a clean face, where a film that grows is crowded and rough. Energies are electronic, with no zero-point energy unless they say so. The slab is Al48Ti36, with its lowest 48 atoms held, in a cell of 1.37 nm² by 25 Å, with a dipole correction. Its k-mesh is 2×2 shifted for structures and 3×3 for energies, which are extrapolated from a Gaussian smearing of 0.2 eV. Each energy had a search for lower electronic states. rev-vdW-DF2's also tested for a magnet, and the other methods have spin only where it found one. Wavenumbers are with the slab held still, so by the reduced mass the stretch of a bond to one of its atoms is too low, by up to about half where that atom is much the lighter. Reactants and products are each at their lowest found, and apart, from runs that aren't among those timed here. Free molecules and solids were relaxed in rev-vdW-DF2 too, in cells and meshes of their own, and each method has one cutoff for them and the slab. Atoms count as bonded within 1.22 times the sum of their covalent radii plus 0.1 Å, and hollows of different stacking aren't told apart.", "search": "The learned potential PET-MAD began 18 scans and 40 guesses with the bonds half made, and refined the lowest, which it also tried at 24 other places. Another learned potential climbed from 32 copies of the lowest tops. DFT tried 4 of the lowest paths, and a lower one may exist. Moves between sites and conformers are taken to be faster than the step. One calculator jumped between all these structures, which is the likely cause of any warning on its trajectory's energy.", "known_errors": ["Against 15 barriers of small molecules on Ru, Rh, Ir and NiAl, derived from measurements (three are those of functionals that match molecular beams, one of them RPBE), the mean absolute error was 0.41 eV (46% of the mean size) in rev-vdW-DF2, 0.50 (55%) in r²SCAN+rVV10, 0.35 (39%) in optB88-vdW and 0.16 (18%) in RPBE. On average rev-vdW-DF2 put the 7 from the gas 0.56 eV (77%) too low, the 5 splittings on the surface 0.29 eV (31%) too low and the 3 recombinations 0.28 eV (22%) too high. In rev-vdW-DF2, 29 differences between them of over 0.2 eV (0.87 on average) were 58% off, and 86% had the right sign. So rev-vdW-DF2 missed our pass mark (0.2 eV and 25%, with differences under 50% off and 85% right in sign). RPBE met it. Trends between faces are barely tested. No measured case had a halogen, a precursor or a large ligand, or was on Mo or a silicide.", "In all 26 whole reactions that were checked against tabulated enthalpies (of metal halides, carbonyls and RuO₄), all four methods put the way from the gaseous precursor to the film too far uphill, by a mean 1.6 to 1.9 eV a molecule (47% to 57% of the mean size). Their spread doesn't show this error, and how it's shared among the steps is unknown.", "A random 162 steps were searched again on PET-MAD alone, about three times as hard and from another seed. In rev-vdW-DF2 its top was over 0.1 eV lower (about 14% of a typical barrier) in 24, and that much higher in 11. Only 10 of the lower ones were converged saddles that lead to the products, and those were at most 0.5 eV lower.", "As a test of the program alone, VASP made r²SCAN+rVV10 single points on the same structures for 1099 steps of smaller fragments without spin. Its barriers differed from our DFT code's by a mean 0.004 eV (0.6% of their mean size), and by at most 0.03."], "outcome": "The top is a saddle that was converged on DFT's forces, with a negative curvature along its mode. DFT relaxations from its two sides gave the structures before and after it. Those could stop at 0.05 eV/Å, so either may be a shelf and no true minimum.", "top_above_the_reactants_eV": {"rev-vdW-DF2": 0.15, "r²SCAN+rVV10": 0.14, "optB88-vdW": 0.16, "RPBE": 0.14, "range": "0.02 eV, 14% of their mean size (0.02 eV without RPBE)"}, "top_above_the_free_molecule_eV": {"rev-vdW-DF2": -2.02, "r²SCAN+rVV10": -2.28, "optB88-vdW": -1.94, "RPBE": -1.47, "range": "0.81 eV, 42% of their mean size (0.34 eV without RPBE)", "signs": "agree"}, "reaction_energy_eV": {"rev-vdW-DF2": -0.27, "r²SCAN+rVV10": -0.32, "optB88-vdW": -0.26, "RPBE": -0.3, "range": "0.06 eV, 21% of their mean size (0.06 eV without RPBE)", "signs": "agree"}, "rates": {"about": "By transition-state theory, at kT/h over the highest in free energy of the top and the two sides, with no tunnelling, diffusion or count of equivalent paths. Where two fragments meet, a constant is per site, and is to be multiplied by both coverages. The adsorbate's atoms vibrate harmonically on a rigid slab, with imaginary modes and those under 50 cm⁻¹ raised to that, which understates the entropy of what is loosely bound.", "°C": [200, 300, 400], "forward": {"rev-vdW-DF2_zero_point_change_to_the_top_eV": -0.05, "rev-vdW-DF2_prefactor_over_the_top_at_300_°C_per_s": "4.0e+12", "log10_rate_constant_per_s": {"rev-vdW-DF2": [11.6, 11.8, 11.9], "r²SCAN+rVV10": [11.6, 11.8, 12.0], "optB88-vdW": [11.4, 11.6, 11.8], "RPBE": [11.7, 11.9, 12.0], "range": [0.3, 0.3, 0.2], "range_without_RPBE": [0.2, 0.2, 0.2]}}, "backward": {"rev-vdW-DF2_zero_point_change_to_the_top_eV": -0.03, "rev-vdW-DF2_prefactor_over_the_top_at_300_°C_per_s": "4.0e+12", "log10_rate_constant_per_s": {"rev-vdW-DF2": [8.4, 9.1, 9.7], "r²SCAN+rVV10": [7.9, 8.8, 9.4], "optB88-vdW": [8.4, 9.1, 9.7], "RPBE": [8.2, 9.0, 9.6], "range": [0.5, 0.3, 0.3], "range_without_RPBE": [0.5, 0.3, 0.3]}}, "from_the_gas": {"about": "Of an ideal gas that is trapped at every collision, and then either leaves or takes this step, on 15 sites a nm².", "collisions_per_site_and_s_at_10_Pa": [7700.0, 7000.0, 6500.0], "log10_chance_per_collision": {"rev-vdW-DF2": [0.0, 0.0, 0.0], "r²SCAN+rVV10": [0.0, 0.0, 0.0], "optB88-vdW": [0.0, 0.0, 0.0], "RPBE": [0.0, 0.0, 0.0], "range": [0.0, 0.0, 0.0], "range_without_RPBE": [0.0, 0.0, 0.0]}}}, "in_rev-vdW-DF2": {"apart": {"AlH2Br*": "Al to 4 Al and 1 Ti; H to 1 Al; H to 1 Al and 2 Ti", "AlHBr*": "Al to 4 Al and 1 Ti; H to 1 Al", "H*": "H to 1 Al and 2 Ti"}, "along_the_path": {"before": {"eV_against_the_top_on_the_structures_mesh": -0.01, "parting_Al1–H3_Å": 1.92, "bonded": "Al to 2 Al and 2 Ti; H to 1 Al and 1 Ti; H to 1 Al"}, "top": {"eV_against_the_top_on_the_structures_mesh": 0.0, "parting_Al1–H3_Å": 2.24, "bonded": "Al to 2 Al and 2 Ti; H to 1 Al and 1 Ti; H to 1 Al"}, "after": {"eV_against_the_top_on_the_structures_mesh": -0.43, "parting_Al1–H3_Å": 3.94, "bonded": "Al to 4 Al and 1 Ti; H to 1 Al and 2 Ti; H to 1 Al"}}, "at_the_top": {"bonds_to_the_slab_Å": {"Al1–Al(s)": [2.53, 2.69], "Al1–Ti(s)": [2.71, 2.88], "H3–Al(s)": [1.85], "H3–Ti(s)": [1.87], "H4–Al(s)": [1.72]}, "own_bonds_Å": {"Al1–Br2": 2.31, "Al1–H4": 1.8}, "bader_charge_e": -1.53, "bader_charges_e": {"Al1": 0.86, "Br2": -0.77, "H3": -0.74, "H4": -0.88}, "work_function_eV": {"clean": 4.29, "with_it": 4.63}, "d_band_centre_of_the_bonded_atoms_when_clean_eV": 1.13, "largest_move_of_a_slab_atom_Å": 0.43, "wavenumbers_cm-1": "46i 33 40 117 264 360 420 613 777 1067 1231 1369", "structure_Å": "Al1 0.00 0.00 1.21; Br2 1.02 0.04 3.28; H3 -0.52 -2.08 0.56; H4 -1.68 -0.32 1.76; Ti(s) 0.12 -1.66 -1.14; Ti(s) 0.15 1.08 -1.26; Al(s) 2.38 -0.30 -0.01; Al(s) -2.28 -0.23 0.15; Al(s) -1.96 -3.09 -0.02"}}, "notes": ["No barrier was sought between the gas and its adsorbed state."], "doubts": ["Some of these results are doubtful; see the notes after them."], "notes_on_the_results": {"doubts": ["AlH2Br* is 0.13 eV higher in rev-vdW-DF2 in the lowest pose found with no bond past the usual limit."]}, "run_times": ["a search for a fragment's poses with the learned potential PET-MAD (88 atoms): 221 s on 16 vCPUs (Intel Xeon).", "a search for a step's saddles with the learned potential PET-MAD (88 atoms): 797 s on 16 vCPUs (AMD EPYC).", "rev-vdW-DF2 search for a saddle and its ends in our DFT code, with the learned potential PET-MAD choosing the steps, 4 runs (88 atoms): 216 to 802 s each on 16 vCPUs (AMD EPYC, Intel Xeon).", "rev-vdW-DF2 relaxation of a slab in our DFT code (84 atoms): 24 s on 16 vCPUs (AMD EPYC).", "rev-vdW-DF2 single point on a slab in our DFT code, with a search for lower electronic states, 3 runs (84 to 88 atoms): 22 to 260 s each on 16 vCPUs (AMD EPYC).", "r²SCAN+rVV10 single point on a slab in our DFT code, with a search for lower electronic states, 2 runs (84 to 88 atoms): 85 to 135 s each on 16 vCPUs (AMD EPYC).", "optB88-vdW single point on a slab in our DFT code, with a search for lower electronic states, 2 runs (84 to 88 atoms): 35 to 51 s each on 16 vCPUs (AMD EPYC).", "RPBE single point on a slab in our DFT code, with a search for lower electronic states, 2 runs (84 to 88 atoms): 26 to 78 s each on 16 vCPUs (AMD EPYC, Intel Xeon).", "searches for saddles and their ends with a learned potential, and not DFT (88 atoms): 15 s on one shared H100.", "rev-vdW-DF2 force constants of an adsorbate by finite differences in our DFT code (88 atoms): 286 s on 16 vCPUs (AMD EPYC)."]}